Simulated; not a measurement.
{"formula": "Hf", "space_group": "P6_3/mmc", "property": "the elastic constants, and the bulk, shear and Young's moduli", "method": {"name": "small strains, starting from the crystal as relaxed in LAK", "program": "VASP 6.6.1", "run_in": "LAK", "as_run": ["VASP strained the relaxed crystal, in LAK."], "in_general": "The cell is strained slightly along each independent direction, its atoms are relaxed, and the elastic constants are read from the stresses, in the ground state's own method and magnetic order. The moduli are Hill's means for a dense polycrystal at 0 K. They say how a perfect crystal gives at first, and nothing of when it yields or breaks. Our DFT code, VASP or ABINIT gives the forces and stresses, and our own scripts fit the constants to them. Outside our DFT code they also relax the atoms, and they correct VASP's stress for its cutoff."}, "notes": ["VASP strained the relaxed crystal, in LAK."], "values": {"bulk_modulus_in_GPa": 112, "shear_modulus_in_GPa": 68, "Young's_modulus_in_GPa": 169}, "structure": {"cell": {"a": 3.25, "c": 5.125}, "sites": [["Hf", "2c", "1/3", "2/3", 0.25]], "relaxed_in": "LAK", "starting_structure": "a measured one from the Crystallography Open Database"}, "notes_on_the_results": {"notes": ["Elastic constants in GPa (atoms relaxed under strains of about 2%, x along a and y in the plane of a and b): C₁₁ = 197, C₁₂ = 78.6, C₁₃ = 58.1, C₃₃ = 225, C₄₄ = 69.7.", "A polycrystal, by Hill's mean: bulk modulus 112 GPa, shear modulus 67.6 GPa, Young's modulus 169 GPa, Poisson's ratio 0.25."]}, "run_times": {"this_calculation": ["The learned potential PET-OMat, finite-difference Hessian to precondition DFT's relaxation, 4 runs (2 atoms): 1 to 11 s each on 4 vCPUs (AMD EPYC), summing to 24 s.", "VASP, LAK relaxation in a fixed cell for the elastic constants, 2 runs (2 atoms, 10,000 k-points, 1 step): 63 to 78 s each on 16 vCPUs.", "VASP, LAK relaxation in a fixed cell for the elastic constants, 2 runs (2 atoms, 10,000 k-points, 3 steps): 11 to 21 min each on 32 vCPUs (AMD EPYC).", "Together these used 17 vCPU-hours."]}}